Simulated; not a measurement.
{"molecule": "ScH(NHMe)2", "what": "The cross section and rate for the ionisation of hydridobis(methylamido)scandium by electrons, with its polarisability, in the gas", "formula": "C2H9N2Sc", "ligands": {"NHMe": "methylamido"}, "about": "Each species is calculated as one molecule in vacuum, in its lowest form found. Molecules are chosen to fill series, and some have never been made.", "series": ["The ions of MH(NHMe)2, in the gas", "The ions of ScHX2, in the gas", "The ions of ScH₃₋ₙ(NHMe)ₙ, in the gas"], "method": {"structure": "The lowest form found of the neutral, a singlet, from starts that the learned potential OrbMol-v2 proposed. It was relaxed in ωB97X-D3(BJ), in PySCF.", "cross_section": "The binary-encounter-Bethe (BEB) model of Kim and Rudd (Phys. Rev. A 50, 3954), a formula with no fitted constant, on the binding and kinetic energies of Hartree–Fock orbitals from PySCF 2.15.1. Those are in def2-TZVP. The level with the largest share (74%) of the orbital that ωB97X-D3(BJ)'s ion lacks is moved to ωB97M-V's vertical ionisation energy, as is any that lies above that, and the others keep Hartree–Fock's energies, which are often too deep. The rates depend strongly on those levels, so they're rougher than the peak. It's the total over all the ions that a collision gives, but leaves out excitation followed by autoionisation. Orbitals of like energies are listed together. Atoms beyond Ne have that basis uncontracted, and SBKJC core potentials, after Huo and Kim (Chem. Phys. Lett. 319, 576). Ionisation from those cores is left out.", "on_G₀W₀'s_levels": "The same sum, on ωB97X-D3(BJ)'s orbitals in that basis, with their binding energies from PySCF's G₀W₀ (density-fitted, by analytic continuation), and with no level moved. Each estimates a band of the photoelectron spectrum, without spin–orbit coupling, though beyond about 20 eV a real band often breaks up into satellites. Levels that DFT puts deeper than 40 eV only keep DFT's energies, and are marked so. A level's make-up is Löwdin's, in the free atoms' orbitals.", "dipole_and_polarisability": "ωB97M-V without its VV10 term, in PySCF, with all electrons in x2c-TZVPPall and diffuse functions. The polarisability is the electronic part alone, from the dipole in small static fields."}, "checks_against_measurements": ["On 1 measured peak cross section of a transition metal's compound, BEB on Hartree–Fock's levels is off by 0.30 Å² (2.0%), but that is too few to judge. BEB on G₀W₀'s levels is off by 9.7%.", "The rates, and the cross sections away from the peak, aren't checked.", "On 23 measured first photoelectron bands of transition metals' compounds (mostly closed shells), G₀W₀ is off by a mean of 0.25 eV (2.6%) and at most 0.7 eV, which passes the limit of 5% that was set beforehand. Their deeper levels aren't checked.", "On 16 measured polarisabilities (of hydrides, halides, three metallocenes and OsO4), ωB97M-V is off by a mean of 0.31 Å³ (3.6%), which passes the limit of 6% that was set beforehand, as do its trends. It had no case like this one, so this counts as unchecked."], "vertical_ionisation_energy_eV": {"ωB97M-V": 8.57, "PBE0-D3(BJ)": 8.14, "r²SCAN-D4": 7.91, "B2GP-PLYP-D3(BJ)": 8.58, "CCSD(T)": 8.66}, "Hartree–Fock_orbitals_[binding_eV,kinetic_eV,electrons]": [[9.6, 38.6, 2, "moved to the ionisation energy"], [9.8, 39.2, 2], [10.2, 17.3, 2], [12.4, 42.7, 2], [12.8, 38.5, 2], [14.6, 37.2, 2], [15.2, 36.2, 2], [15.6, 26.5, 4], [16.9, 31.6, 4], [23.7, 38.8, 4], [30.6, 47.7, 4], [43.9, 56.8, 6], [71.6, 32.5, 2], [306.0, 436.0, 4], [422.0, 601.9, 4]], "BEB_cross_section_Å²": {"10 eV": 0.273, "12 eV": 1.18, "15 eV": 2.79, "20 eV": 6.01, "30 eV": 10.4, "50 eV": 14.0, "70 eV": 14.7, "100 eV": 14.3, "200 eV": 11.4, "500 eV": 6.68, "1000 eV": 4.06}, "its_peak": {"eV": 74, "Å²": 14.7}, "BEB_rate_coefficient_for_Maxwellian_electrons_m³_per_s": {"kT = 2 eV": {"value": 5.8e-16, "with_the_methods'_highest_and_lowest_ionisation_energies": [5.6e-16, 7.3e-16]}, "kT = 3 eV": {"value": 4e-15, "with_the_methods'_highest_and_lowest_ionisation_energies": [3.9e-15, 4.6e-15]}, "kT = 5 eV": {"value": 2.3e-14, "with_the_methods'_highest_and_lowest_ionisation_energies": [2.3e-14, 2.5e-14]}, "kT = 10 eV": {"value": 1.1e-13, "with_the_methods'_highest_and_lowest_ionisation_energies": [1.1e-13, 1.1e-13]}}, "on_G₀W₀'s_levels": {"G₀W₀_levels_[binding_eV,kinetic_eV,electrons,make-up]": [[8.7, 40.4, 2, "79% N 2p"], [9.0, 41.7, 2, "68% N 2p"], [9.4, 20.0, 2, "67% H 1s"], [11.3, 46.3, 2, "48% N 2p"], [11.7, 40.7, 2, "48% N 2p, 24% H 1s"], [13.7, 37.1, 2, "41% C 2p, 31% N 2p"], [14.3, 36.3, 2, "36% C 2p, 36% N 2p"], [14.7, 27.0, 4, "54% C 2p, 30% H 1s"], [15.6, 34.1, 2, "39% N 2p, 32% C 2p"], [15.9, 31.1, 2, "37% C 2p, 32% N 2p"], [21.2, 40.0, 4, "36% H 1s, 29% C 2s"], [26.3, 48.3, 4, "46% N 2s, 20% C 2s"], [38.2, 56.2, 6, "98% Sc 3p"], [61.2, 32.2, 2, "97% Sc 3s", "DFT's"], [280.0, 435.6, 4, "99% C 1s", "DFT's"], [391.0, 601.4, 4, "100% N 1s", "DFT's"]], "BEB_cross_section_Å²": {"10 eV": 0.463, "12 eV": 1.56, "15 eV": 3.5, "20 eV": 7.15, "30 eV": 12.0, "50 eV": 15.7, "70 eV": 16.4, "100 eV": 15.9, "200 eV": 12.5, "500 eV": 7.33, "1000 eV": 4.44}, "its_peak": {"eV": 72, "Å²": 16.4}, "BEB_rate_coefficient_for_Maxwellian_electrons_m³_per_s": {"kT = 2 eV": 7.5e-16, "kT = 3 eV": 5e-15, "kT = 5 eV": 2.8e-14, "kT = 10 eV": 1.3e-13}, "agreement": "Its first level, at 8.75 eV, is 2% above ωB97M-V's vertical ionisation energy. Its peak is 12% above that on Hartree–Fock's levels, and its rate at kT = 3 eV is 25% above theirs."}, "in_ωB97M-V": {"dipole_moment_D": 1.92, "mean_polarisability_Å³": 12.8}, "atoms_in_ωB97X-D3(BJ)_Å": "Sc 0.000 0.000 0.000; H -1.203 -1.352 0.451; C 0.498 3.047 0.626; N -0.249 1.805 0.768; H 0.910 3.411 1.586; H -0.108 3.864 0.193; H 1.355 2.894 -0.050; H -1.040 1.938 1.393; C 2.569 0.411 -1.771; N 1.494 -0.408 -1.230; H 2.546 0.473 -2.875; H 3.572 0.050 -1.479; H 2.480 1.443 -1.393; H 1.567 -1.361 -1.577", "run_times": ["ωB97X-D3(BJ) relaxations of a neutral species, with its vibrations, and its single points in four functionals and with spin–orbit coupling, and its ions at that structure, its Hartree–Fock orbitals and its dipole in small fields, in PySCF (14 atoms): 661 s on 4 vCPUs (AMD EPYC).", "ωB97X-D3(BJ) single points of a neutral and its cation, with the neutral's Hartree–Fock orbitals and G0W0 levels, in PySCF (14 atoms): 79 s on 4 vCPUs (Intel Xeon)."]}